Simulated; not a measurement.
{"formula": "Co5Al", "space_group": "Cmmm", "property": "magnetic ground state among collinear orders", "method": {"name": "r²SCAN", "program": "dft", "known_error": "On metals of V to Ni other than oxides and halides in our tests, it told rightly whether a magnet has a net moment or is an antiferromagnet in 82 of 96, made strong magnets' net moments 14% too large on average, and gave moments to 13 of 22 that have no magnetic order. Its competing phases and elements may have used any of our builds. Put on one zero, their energies agreed within 0.13 meV per atom in nine of ten, but about one magnetic run in fifty ended in another state."}, "notes": ["The moments are spins alone, and a site's is that within a sphere whose radius is about 0.4 of its atom's shortest bond.", "A label such as Co1 counts that element's sites, in the structure's order.", "Moments that are too large can reverse the polarisation's sign, as they do in iron.", "r²SCAN puts the magnetic metals Cr, Fe and Co too low in energy beside many of their compounds, so one that has been made can seem unstable, most of all where that element is among its competing phases.", "In our tests r²SCAN made most magnetic metals' net moments too large, a few by over half. A weak moment can be several times too large, and even a large one may not be real."], "caution": "Some of these results are doubtful; see the notes after them.", "values": {"magnetic_order": "ferromagnetic", "kind_of_order_is_decided_in_this_method": true, "net_moment_μB_per_formula_unit": 8.84, "magnetisation_T": 1.52, "site_moments_μB": {"Co1": 1.55, "Co2": 2.1, "Co3": 1.87, "Al": -0.06}, "spin_polarisation_at_fermi_level_percent": -65, "list_of_orders": [{"order": "parallel spins", "energy_meV_per_magnetic_atom": 0}, {"order": "spins opposed in all of the Co3–Co3 pairs at 2.40 Å, none of the Co2–Co3 pairs at 2.44 Å and all of the Co2–Co2 pairs at 2.46 Å", "energy_meV_per_magnetic_atom": 113}, {"order": "spins opposed in none of the Co3–Co3 pairs at 2.40 Å, half of the Co2–Co3 pairs at 2.44 Å and none of the Co2–Co2 pairs at 2.46 Å", "energy_meV_per_magnetic_atom": 141}]}, "structure": {"cell": {"a": 2.833, "b": 12.013, "c": 3.975}, "sites": [["Co", "2a", 0, 0, 0], ["Co", "4i", 0, 0.3336, 0], ["Co", "4j", 0, 0.1694, 0.5], ["Al", "2c", 0.5, 0, 0.5]], "relaxed_in": "r²SCAN", "starting_structure": "a calculated one from the Alexandria database"}, "ground_state": {"method": "r²SCAN", "program": "dft", "energy_above_hull_meV_per_atom": 32}, "notes_on_the_results": {"notes": ["By their coarse meshes of k-points, the list's energies can be several meV off.", "The polarisation is averaged over about 0.1 eV, and is negative since it favours the minority spin.", "The crystal's relaxation began in space group Amm2 with 6 atoms in the primitive cell, and ended within 0.03 Å of the higher symmetry of space group Cmmm.", "This is the lowest state found from 33 collinear starts. The list's distances and energies, per Co, are from rougher runs with fewer k-points, on the structure relaxed from parallel spins. With the two compared states relaxed and with the full k-points, the best other state lies 103 meV per Co higher. The list leaves out further states, from +179 up."]}}